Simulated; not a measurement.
{"title": "W dissolved in Nb", "series": ["Guests in Nb, on the host's site", "W in elemental metals, on the host's site"], "method": "Plane-wave PAW DFT in our DFT code, in a neutral periodic cell of the ideal crystal, of fixed size, at 0 K, with no zero-point energy or spin–orbit coupling. The learned potential PET-OMat-S 1.0 proposed starting structures, and gives none of the values. r²SCAN relaxed them with quicker settings: a 2×2×2 k-mesh, a smearing of 0.2 eV, coarser grids, larger cores for a host's late metals, and plane waves that fade out around 390 eV. r²SCAN's energies are single points at those structures, on a 5×5×5 mesh (interpolated from a coarser one) with that cutoff at 390 eV and a search for lower electronic and magnetic states, and are extrapolated from a smearing of 0.1 eV to none. PBEsol, RPBE and optB86b-vdW gave single points on the coarse mesh, with spin only where r²SCAN has moments and with those structures stretched to each one's own lattice, and take r²SCAN's correction for the mesh.", "definitions": "A solution energy is that of putting one guest atom in the crystal, and is positive where that costs energy. The guest comes from body-centred cubic W. A removed host atom joins the host. A relaxation volume is by how much the defect would swell a free crystal, from the cell's pressure. The strain energy is roughly what that swelling would take off the solution energy, and hasn't been taken off. A route's highest saddle includes the making of any vacancy, and so is its activation energy in equilibrium, along its easiest direction. Routes and sites that aren't listed aren't compared, and may be lower.", "known_errors": "These solution energies haven't been checked against measurements. In metals, solutes' activation energies by vacancies were on average 6% off the measured ones, and their differences 74%. That misses our mark for the differences. In tests, a final mesh 1.6 times as dense moved 9 solution energies by 0.03 eV on average (0.9% of their size, and 0.06 eV at most). Cells of twice the size moved 15 solution energies by 0.05 eV on average (1.4% of their size, and 0.19 eV at most). VASP in our DFT code's place moved 9 solution energies by 0.01 eV on average (0.3% of their size, and 0.03 eV at most).", "host": {"name": "Nb", "structure": "body-centred cubic", "space_group": "Im-3m (229)", "r²SCAN lattice constants, Å": [3.304, 3.304, 3.304], "r²SCAN bulk modulus, GPa": 175, "supercell": "108 sites, at least 14.02 Å from their images"}, "sites": {"on the Nb site": {"solution energy, eV": {"r²SCAN": -0.04, "PBEsol": -0.07, "RPBE": -0.05, "optB86b-vdW": -0.08}, "agreement": "r²SCAN, PBEsol, RPBE and optB86b-vdW put it from -0.08 to -0.04 eV.", "in r²SCAN": {"guest's nearest atoms' distances, Å": {"Nb": [2.82, 2.82, 2.82, 2.82, 2.82, 2.82, 2.82, 2.82, 3.3, 3.3, 3.3, 3.3, 3.3, 3.3]}, "guest's Bader charge, e": -1.02, "guest's Bader volume, Å³": 21.4, "guest's moment, μB": 0.0, "relaxation volume, Å³": -2.5, "those distances in the perfect crystal, Å": {"Nb": [2.86, 2.86, 2.86, 2.86, 2.86, 2.86, 2.86, 2.86, 3.3, 3.3, 3.3, 3.3, 3.3, 3.3]}, "guest's distance from the site, Å": 0.0, "largest move of a host atom, Å": 0.04, "strain energy of the fixed cell, eV": 0.0, "atoms around the guest (x y z from it, Å)": "Nb -1.63 1.63 -1.63; Nb 1.63 1.63 1.63; Nb 1.63 -1.63 1.63; Nb 1.63 1.63 -1.63; Nb 1.63 -1.63 -1.63; Nb -1.63 1.63 1.63; Nb -1.63 -1.63 1.63; Nb -1.63 -1.63 -1.63; Nb 0.00 3.30 0.00; Nb 3.30 0.00 0.00; Nb -3.30 0.00 0.00; Nb 0.00 0.00 -3.30; Nb 0.00 0.00 3.30; Nb 0.00 -3.30 0.00"}}}, "compared": {"each route's highest saddle over the guest on its lowest site, eV": {"by vacancies": {"r²SCAN": 4.17, "PBEsol": 4.2, "RPBE": 3.88, "optB86b-vdW": 4.1}}}, "run_times": ["r²SCAN relaxation of the perfect supercell, in our DFT code (108 atoms): 98 s on 16 vCPUs (AMD EPYC).", "r²SCAN single points at the full cutoff, on the fine mesh with a search for lower electronic states, and on the coarse mesh, in our DFT code, 2 runs (108 atoms): 810 to 937 s each on 16 vCPUs (AMD EPYC).", "single points in PBEsol, RPBE, optB86b-vdW, in our DFT code, 2 runs (108 atoms): 197 to 286 s each on 8 vCPUs (AMD EPYC).", "relaxations of a reference crystal or molecule in each functional, in our DFT code, 4 runs (1 atoms): 4 to 8 s each on 8 vCPUs (AMD EPYC).", "a search for single sites' forms with the learned potential PET-OMat-S 1.0, which only proposes structures (108 atoms): 54 s on 4 vCPUs (AMD EPYC).", "r²SCAN relaxations of one site, in our DFT code (108 atoms): 295 s on 8 vCPUs (AMD EPYC)."]}